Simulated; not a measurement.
{"formula": "Ti4AuIn", "space_group": "Cmmm", "property": "orbital make-up of the electronic states", "method": {"name": "r²SCAN, with Löwdin's projections of the states", "program": "our DFT code", "known_error": "In our tests on 61 crystals, our DFT code and VASP agreed within 0.05 eV on a centre and 1 point on a share nine times in ten, but another choice of orbitals often changes a share by 10 to 60% of itself, and typically moves a centre by 0.1 eV, or by 0.3 for an early metal's d and 0.7 for a metal's p."}, "notes": ["Our DFT code projects the states on free atoms' orbitals, made orthogonal by Löwdin's method, and our own script averages over energy, so counts and shares are approximate.", "A shell's centre is the mean energy of the middle 80% of its filled states, over all its element's atoms, and its marks are the means around their 10% and 90% points. Its count includes its share of the bonds, so a formally empty shell has one too.", "Energies are from the Fermi level, and states are counted down to −12 eV, or −17 for Ti 3d, In 5s and In 5p. A shell may have gaps between its marks, so its centre is a mean and needn't be a level. Weight in a distant band can pull a mark far out, and the centre too.", "Densities of states are of both spins, and are converged to about 5%, except beside narrow peaks and in dips. Those at the Fermi level are averaged over about 0.1 eV, so beside a steep edge they take in its tail.", "The rest of the states lies in shells that aren't named, such as most elements' outer s, or in no orbital, as between the atoms. Most metals' empty p shells aren't projected on, so their neighbours' counts and shares take in part of that weight.", "These states are calculated without spin–orbit coupling, which would split Au 5d and In 5p."], "values": {"filled_shells": {"Ti 3d": {"electrons_per_atom": 2.9, "centre_eV": -1.29, "lower_mark_eV": -3.1, "upper_mark_eV": -0.4}, "Au 5d": {"electrons_per_atom": 9.5, "centre_eV": -5.16, "lower_mark_eV": -5.8, "upper_mark_eV": -3.7}, "In 5s": {"electrons_per_atom": 1.3, "centre_eV": -6.19, "lower_mark_eV": -8.6, "upper_mark_eV": -2.0}, "In 5p": {"electrons_per_atom": 2.7, "centre_eV": -3.04, "lower_mark_eV": -6.3, "upper_mark_eV": -0.5}}, "states_at_the_fermi_level_per_eV_per_atom": 0.63, "mean_states_per_eV_per_atom_in_ranges_from_the_fermi_level": {"−1.5 to 0 eV": 1.05, "−0.3 to 0 eV": 0.57, "0 to 0.3 eV": 0.72, "0 to 1.5 eV": 1.08}, "shares_at_the_fermi_level_percent": {"Ti 3d": 82, "In 5p": 9, "Au 5d": 2, "the rest": 7}, "states_at_the_fermi_level_per_eV_per_atom_of_its_element": {"Ti 3d": 0.78, "Au 5d": 0.077, "In 5s": 0.014, "In 5p": 0.34}}, "structure": {"cell": {"a": 4.011, "b": 13.15, "c": 4.002}, "sites": [["Ti", "4i", 0, 0.3259, 0], ["Ti", "4j", 0, 0.1737, 0.5], ["Au", "2a", 0, 0, 0], ["In", "2c", 0.5, 0, 0.5]], "relaxed_in": "r²SCAN", "starting_structure": "a calculated one from the Alexandria database"}, "ground_state": {"method": "r²SCAN", "program": "our DFT code", "energy_above_hull_meV_per_atom": 56, "magnetic_order": "none"}, "notes_on_the_results": {"notes": ["Within 1.5 eV of the Fermi level the density of states, per eV and atom and averaged over about 0.1 eV, is highest (2.35) at the upper end of that range. Within 1.5 eV of the Fermi level it is lowest (0.53) at −0.15 eV."]}, "run_times": {"this_property": ["Our DFT code, r²SCAN single point with density of states (6 atoms, 9×9×9 k-mesh, 4,624-point k-mesh for the density of states): 18 s on 16 vCPUs (AMD EPYC)."]}}